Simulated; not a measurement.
{"material": "amorphous SiO₂/largely crystalline HfO₂ with an oxide layer of 75% P and 25% Dy", "family": "dipole layers between amorphous silica and largely crystalline hafnia", "design": {"dopant": "Dy", "codopant": "P", "share": 75}, "added_cations_1e14_per_cm2": {"Dy": 1.81, "P": 5.44}, "method": "Learned potentials made this structure. NEP89 quenched the two films, and PET-MAD relaxed them, and then, with every mass set to 25 u, melted the middle of the stack at 5000 K, held it at 3200 K for 4.5 ps, cooled it to 1400 K in 9 ps and then to 100 K, and relaxed it. r²SCAN in our DFT code at 500 eV (PAW, Γ point, dipole correction) then relaxed it for up to 12 steps, towards 0.12 eV/Å. Atoms tagged 0 stayed where the potentials put them, and those tagged 2 moved as one body. The undoped stacks' and crystalline oxides' values were calculated beforehand in our DFT code, with the same PAW files. A threshold shift is the vacuum step of a blank, which is the same stack with a layer of HfO₂, less this stack's. The learned potential is poor for open 4f shells, so it melted Y in place of Dy, and only the DFT relaxation tells the two apart. There Dy is trivalent, with its 4f electrons held in the core, so their levels are left out of the gap. In trials with P alone, no chain of bonds joined the silica to the hafnia in 3 of 16 cells. The shift of such a cell is that of two separate faces with the oxide between them, and not of a bonded gate stack.", "check_against_measurements": "This method missed its check: for six elements, differences between mean shifts were 0.32 V off, where 0.25 was allowed and predicting no change gives 0.44. That supports a large change's direction, and not its size. The other quantities are unchecked. Measured with Dy alone, in other stacks: about −0.25 V from a 1 nm cap, of which an unknown share reached the interface (Van Elshocht et al., Journal of Vacuum Science and Technology B 27, 209, 2009). No measured shift was compared for P.", "limits": "There is no silicon channel, gate metal or fixed charge, and the layer was put at the interface by hand. The potentials have no explicit long-range electrostatics. PET-MAD's energies favour large dipoles more than r²SCAN's do, so it probably exaggerates differences between layers. The slab's free faces can set its gap. The melt's height is fixed by an assumed volume for each oxide, which the added thickness mostly repeats.", "note": "This is one small glass. Its step scatters from glass to glass by 0.6 to 1.2 V, depending on the layer, so only the mean of many is a prediction. A state's shares are as our DFT code divides it among the atoms, and another division would give other shares.", "caution": "Some of these results are doubtful; see the notes after them.", "zero_of_the_shifts": "The blank only adds HfO₂ to HfO₂, which should shift nothing, yet its vacuum step lies 0.26 ± 0.05 V from that of the stack with no layer, for an unknown cause. So the zero of these shifts is unsure by about that much, and those from the blank were mostly more negative than the measured ones.", "threshold_shift_of_all_cells_V": {"mean": -0.463, "standard_error": 0.103, "cells": 126, "mean_from_the_stack_with_no_layer": -0.189}, "r2SCAN": {"vacuum_step_hafnia_less_silica_eV": -0.974, "slab_gap_eV": 3.748, "highest_filled_state_shares": {"O": 0.95, "Si": 0.0, "Hf": 0.04, "Dy": 0.01, "P": 0.01}, "lowest_empty_state_shares": {"O": 0.56, "Si": 0.44, "Hf": 0.0, "Dy": 0.0, "P": 0.0}, "threshold_shift_V": -0.002, "largest_force_left_eV_per_angstrom": 0.146, "dopants": {"Dy": {"effective_coordination_number": 5.53, "oxygen_bond_angstrom": 2.274, "share_of_its_oxygens_on_Si": 0.27, "share_of_its_oxygens_on_Hf": 0.45}, "P": {"effective_coordination_number": 3.91, "oxygen_bond_angstrom": 1.536, "share_of_its_oxygens_on_Si": 0.09, "share_of_its_oxygens_on_Hf": 0.65}}, "Si_O_Si_bridges": 45, "oxygens_on_one_Si": 5, "O_O_bonds": 0}, "structure_from_the_learned_potentials": {"cell_angstrom": [10.5, 10.5, 30.0], "elements": "O O O O O O Si O Si Si Si O O O O O Si Si Si O O O O O O Si Si Si O O O Si O O O O Si O O O O Si O O O O Si Si O O Si Si O O Si O O O O O Si Si Si Si O O O Si O O O Si O O Hf O O Hf O Hf O O O Hf O Hf O O O O Hf O Hf Hf Hf Hf O O O O O O Hf O O O Hf O Hf O O O O Hf O O Hf Hf O O O Hf O O Hf O Hf O O O Hf Hf O O O Hf Hf O O O O Hf O O O O O Dy P O P P P O O O O O O O O P O O O P O Dy O O", "tags": "10111001101101000101001001100010000101111001000010001111001111100101010121112212222122111221211121121122211112112222121221122112211122122111222111111111111111111111111111", "positions_angstrom": [[7.82, 2.663, 9.668], [5.072, 6.774, 6.413], [5.583, 5.972, 9.879], [7.896, 4.446, 11.563], [0.902, 8.323, 11.847], [7.881, 7.636, 6.075], [1.552, 8.604, 6.418], [5.707, 8.385, 10.756], [4.271, 5.181, 9.62], [4.148, 9.952, 6.25], [8.159, 0.186, 11.633], [1.603, 3.971, 13.992], [2.979, 3.093, 6.32], [3.632, 2.146, 12.406], [3.766, 5.393, 8.142], [9.77, 1.144, 8.507], [4.413, 2.364, 6.551], [5.698, 8.937, 12.341], [8.202, 1.289, 8.911], [3.636, 4.251, 10.691], [1.189, 4.68, 7.902], [5.832, 3.13, 6.243], [1.925, 0.176, 12.085], [2.469, 7.542, 7.282], [9.342, 5.638, 5.354], [0.846, 6.758, 11.547], [3.464, 0.627, 11.831], [9.357, 4.074, 5.801], [6.7, 7.83, 8.267], [0.802, 9.751, 7.281], [1.174, 6.421, 9.947], [0.252, 5.694, 8.763], [4.373, 0.968, 5.703], [9.897, 6.681, 7.762], [2.63, 5.498, 5.819], [7.908, 6.856, 10.384], [3.447, 0.871, 8.704], [7.912, 1.732, 12.094], [0.692, 9.877, 9.853], [7.151, 9.71, 12.412], [9.872, 6.185, 11.884], [7.42, 2.819, 6.523], [1.883, 1.278, 8.521], [0.528, 1.847, 14.296], [0.444, 3.66, 5.713], [4.423, 2.023, 8.14], [1.805, 4.212, 6.445], [0.62, 0.262, 8.521], [5.506, 7.774, 13.409], [3.784, 10.035, 7.843], [9.432, 7.019, 6.222], [6.34, 7.835, 6.689], [4.518, 10.076, 12.461], [9.603, 4.941, 9.61], [6.503, 7.365, 9.818], [4.658, 4.573, 13.216], [8.34, 2.939, 5.115], [7.462, 1.465, 7.456], [2.714, 6.134, 15.23], [3.776, 0.635, 10.241], [4.443, 3.515, 12.073], [8.792, 5.572, 10.864], [1.637, 5.6, 14.178], [3.541, 6.37, 6.868], [8.438, 3.956, 7.199], [7.866, 0.103, 9.984], [2.795, 9.296, 5.545], [7.377, 2.967, 11.196], [5.598, 9.187, 6.125], [9.704, 10.33, 11.956], [0.24, 7.899, 5.678], [0.672, 9.861, 11.47], [7.721, 3.112, 22.867], [5.168, 9.807, 17.208], [1.576, 2.6, 20.902], [6.055, 6.111, 19.365], [7.72, 10.114, 22.867], [3.882, 1.359, 23.364], [9.475, 7.53, 20.783], [1.216, 6.608, 24.459], [7.764, 1.361, 24.824], [10.248, 6.61, 23.065], [10.248, 3.11, 23.067], [4.626, 2.999, 20.587], [2.511, 4.858, 24.835], [1.217, 3.108, 24.46], [0.018, 3.17, 19.856], [1.397, 4.698, 17.375], [8.986, 5.193, 21.106], [7.764, 4.86, 24.822], [6.471, 3.107, 24.454], [1.708, 8.125, 19.759], [9.134, 4.859, 23.352], [2.857, 6.588, 20.614], [6.975, 0.014, 17.138], [7.116, 0.144, 20.921], [0.07, 1.358, 24.88], [8.891, 1.09, 21.155], [0.982, 5.72, 20.946], [5.324, 1.357, 24.885], [7.596, 0.331, 18.97], [3.417, 1.445, 21.257], [1.217, 10.107, 24.46], [0.07, 4.859, 24.881], [2.47, 6.612, 22.878], [8.396, 2.835, 18.414], [9.601, 1.323, 19.23], [5.969, 1.642, 21.051], [2.454, 9.801, 20.501], [10.247, 10.108, 23.068], [0.266, 2.064, 17.54], [3.732, 8.349, 21.262], [4.995, 10.108, 23.072], [6.471, 6.607, 24.453], [2.511, 1.362, 24.836], [5.324, 8.357, 24.885], [6.67, 3.467, 17.351], [9.134, 1.359, 23.352], [3.19, 8.328, 17.185], [2.469, 3.113, 22.876], [7.722, 6.612, 22.867], [7.387, 7.008, 20.645], [7.941, 5.557, 14.523], [2.512, 8.36, 24.834], [3.883, 8.358, 23.362], [6.629, 8.689, 20.997], [1.433, 1.438, 16.058], [5.324, 4.858, 24.885], [7.763, 8.36, 24.821], [10.301, 7.934, 16.948], [3.418, 4.095, 17.646], [10.102, 4.038, 17.954], [0.07, 8.357, 24.882], [4.995, 3.108, 23.072], [9.359, 4.164, 16.065], [6.471, 10.107, 24.454], [9.135, 8.358, 23.351], [2.871, 2.71, 16.446], [0.972, 0.772, 20.41], [2.816, 3.174, 19.5], [4.995, 6.607, 23.07], [3.882, 4.858, 23.363], [2.469, 10.114, 22.878], [3.979, 4.842, 21.281], [7.609, 5.295, 17.622], [0.384, 10.158, 15.975], [5.773, 3.027, 11.278], [1.616, 6.905, 17.484], [0.487, 3.051, 13.346], [8.495, 9.561, 16.338], [9.274, 4.947, 14.749], [10.076, 6.104, 20.465], [9.946, 9.394, 16.893], [7.73, 7.61, 18.647], [9.604, 3.84, 13.653], [3.006, 0.146, 16.311], [0.567, 2.831, 11.904], [5.248, 3.208, 18.716], [10.008, 10.037, 18.304], [5.105, 4.471, 16.475], [6.767, 1.754, 16.369], [6.79, 6.558, 18.007], [10.087, 5.905, 18.94], [1.856, 6.132, 12.645], [0.045, 5.908, 14.69], [3.635, 9.747, 17.348], [3.346, 10.287, 18.791], [5.194, 6.075, 14.768], [5.973, 7.042, 16.846], [3.192, 5.923, 18.795]]}, "structure_after_r2SCAN": {"cell_angstrom": [10.5, 10.5, 30.0], "elements": "O O O O O O Si O Si Si Si O O O O O Si Si Si O O O O O O Si Si Si O O O Si O O O O Si O O O O Si O O O O Si Si O O Si Si O O Si O O O O O Si Si Si Si O O O Si O O O Si O O Hf O O Hf O Hf O O O Hf O Hf O O O O Hf O Hf Hf Hf Hf O O O O O O Hf O O O Hf O Hf O O O O Hf O O Hf Hf O O O Hf O O Hf O Hf O O O Hf Hf O O O Hf Hf O O O O Hf O O O O O Dy P O P P P O O O O O O O O P O O O P O Dy O O", "tags": "10111001101101000101001001100010000101111001000010001111001111100101010121112212222122111221211121121122211112112222121221122112211122122111222111111111111111111111111111", "positions_angstrom": [[7.872, 2.681, 9.638], [5.072, 6.774, 6.413], [5.555, 5.994, 9.892], [7.83, 4.462, 11.5], [0.692, 8.348, 11.849], [7.881, 7.636, 6.075], [1.552, 8.604, 6.418], [5.777, 8.416, 10.732], [4.274, 5.161, 9.612], [4.148, 9.952, 6.25], [8.168, 0.23, 11.638], [1.896, 3.859, 13.262], [2.979, 3.093, 6.32], [3.712, 2.051, 12.357], [3.766, 5.393, 8.142], [9.77, 1.144, 8.507], [4.413, 2.364, 6.551], [5.788, 8.912, 12.323], [8.202, 1.289, 8.911], [3.595, 4.198, 10.628], [1.189, 4.68, 7.902], [5.832, 3.13, 6.243], [2.024, 0.022, 12.081], [2.469, 7.542, 7.282], [9.342, 5.638, 5.354], [0.818, 6.817, 11.483], [3.533, 0.533, 11.799], [9.357, 4.074, 5.801], [6.7, 7.83, 8.267], [0.802, 9.751, 7.281], [1.148, 6.503, 9.888], [0.252, 5.694, 8.763], [4.373, 0.968, 5.703], [9.897, 6.681, 7.762], [2.63, 5.498, 5.819], [7.937, 6.846, 10.35], [3.447, 0.871, 8.704], [7.822, 1.763, 12.084], [0.708, 9.879, 9.849], [7.233, 9.695, 12.436], [9.908, 6.119, 11.852], [7.42, 2.819, 6.523], [1.883, 1.278, 8.521], [0.841, 1.761, 13.864], [0.444, 3.66, 5.713], [4.423, 2.023, 8.14], [1.805, 4.212, 6.445], [0.62, 0.262, 8.521], [5.61, 7.72, 13.349], [3.784, 10.035, 7.843], [9.432, 7.019, 6.222], [6.34, 7.835, 6.689], [4.605, 10.033, 12.462], [9.618, 4.915, 9.6], [6.522, 7.352, 9.812], [4.741, 4.516, 13.044], [8.34, 2.939, 5.115], [7.462, 1.465, 7.456], [2.906, 5.796, 14.94], [3.819, 0.561, 10.213], [4.443, 3.438, 11.949], [8.794, 5.552, 10.843], [1.841, 5.387, 13.826], [3.541, 6.37, 6.868], [8.438, 3.956, 7.199], [7.856, 0.12, 9.995], [2.795, 9.296, 5.545], [7.342, 2.978, 11.13], [5.598, 9.187, 6.125], [9.735, 10.49, 11.935], [0.24, 7.899, 5.678], [0.663, 9.897, 11.464], [7.964, 2.592, 22.318], [5.306, 9.506, 16.445], [1.793, 2.07, 20.349], [6.352, 5.607, 18.859], [7.963, 9.593, 22.319], [4.125, 0.838, 22.816], [9.741, 7.104, 20.339], [1.46, 6.087, 23.911], [8.007, 0.84, 24.276], [10.492, 6.089, 22.517], [10.491, 2.589, 22.519], [4.866, 2.464, 20.044], [2.754, 4.338, 24.287], [1.46, 2.587, 23.911], [0.241, 2.702, 19.346], [1.609, 4.233, 16.888], [9.24, 4.75, 20.517], [8.007, 4.339, 24.274], [6.714, 2.586, 23.905], [1.967, 7.648, 19.206], [9.377, 4.338, 22.803], [3.122, 6.082, 20.082], [7.176, -0.459, 16.512], [7.361, -0.38, 20.344], [0.314, 0.837, 24.331], [9.13, 0.561, 20.586], [1.23, 5.263, 20.414], [5.567, 0.836, 24.337], [7.778, -0.185, 18.369], [3.638, 0.902, 20.708], [1.46, 9.586, 23.911], [0.313, 4.338, 24.333], [2.713, 6.091, 22.33], [8.615, 2.366, 17.9], [9.806, 0.844, 18.653], [6.189, 1.088, 20.526], [2.719, 9.313, 19.985], [10.49, 9.587, 22.52], [0.507, 1.672, 17.058], [3.98, 7.834, 20.727], [5.238, 9.587, 22.524], [6.714, 6.086, 23.904], [2.754, 0.841, 24.288], [5.567, 7.836, 24.336], [6.905, 3.012, 16.814], [9.377, 0.838, 22.804], [3.581, 7.759, 16.694], [2.712, 2.592, 22.328], [7.964, 6.091, 22.318], [7.628, 6.492, 20.176], [8.234, 5.248, 14.197], [2.755, 7.84, 24.285], [4.126, 7.837, 22.814], [6.862, 8.175, 20.469], [1.608, 1.042, 15.573], [5.567, 4.337, 24.336], [8.006, 7.839, 24.273], [10.727, 7.657, 16.184], [3.63, 3.606, 17.142], [10.302, 3.622, 17.48], [0.313, 7.836, 24.333], [5.238, 2.587, 22.524], [9.591, 3.609, 15.555], [6.714, 9.586, 23.906], [9.378, 7.837, 22.803], [3.141, 2.222, 15.894], [1.214, 0.259, 19.79], [3.055, 2.658, 18.972], [5.238, 6.086, 22.522], [4.125, 4.337, 22.815], [2.712, 9.593, 22.329], [4.23, 4.328, 20.737], [7.923, 4.81, 17.114], [0.335, 9.94, 15.136], [5.737, 3.0, 11.066], [1.816, 6.476, 17.044], [0.76, 2.857, 12.813], [8.633, 8.984, 15.722], [9.525, 4.573, 14.362], [10.339, 5.696, 19.945], [10.138, 9.037, 16.134], [8.12, 7.065, 18.22], [9.893, 3.65, 13.109], [2.903, -0.467, 15.998], [0.796, 2.504, 11.394], [5.506, 2.677, 18.188], [10.213, 9.679, 17.548], [5.332, 4.113, 16.066], [7.065, 1.317, 15.819], [7.146, 6.081, 17.551], [10.381, 5.551, 18.413], [1.976, 6.258, 12.461], [0.309, 5.509, 14.47], [3.852, 9.225, 16.851], [3.743, 9.712, 18.331], [5.195, 5.969, 14.609], [6.339, 6.696, 16.453], [3.439, 5.431, 18.274]]}, "notes_on_the_results": {"known_limit": "Where our DFT code holds a lanthanide's 4f shell in the core, it uses pslibrary's PAW files with an added f projector. That projector was set by agreement with VASP, so a repeat in VASP isn't wholly independent. "}, "run_times": ["melt and quench of 2 cells with the learned potential PET-MAD, 64 runs (170 atoms): 3,767 to 6,128 s each on 4 vCPUs (AMD EPYC).", "r²SCAN relaxation in our DFT code, 128 runs (170 atoms): 126 to 942 s each on 16 vCPUs (AMD EPYC, Intel Xeon).", "HSE06 single point in our DFT code, 4 runs (170 atoms): 458 to 932 s each on 16 vCPUs (AMD EPYC, Intel Xeon)."]}